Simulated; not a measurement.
{"formula": "MgRh2Ga", "space_group": "P4/mmm", "property": "electric field gradients and quadrupole couplings", "method": {"name": "r²SCAN", "program": "dft", "known_error": "In our tests on 74 crystals, 83 quadrupole couplings of various elements lay typically 10% from the measured ones, and within 25% four times in five, though small ones can be far off."}, "notes": ["The gradients are for atoms at rest. Vzz is the tensor's principal value of largest size. A coupling is the size of eQVzz/h, for the isotope's tabulated quadrupole moment Q (Stone, IAEA, INDC(NDS)-0833, 2021)."], "caution": "Some of these results are doubtful; see the notes after them.", "values": {"sites": {"Mg": {"Vzz_1e21_V_per_m2": -0.38, "asymmetry": 0.0, "isotope": "25Mg", "quadrupole_coupling_size_MHz": 1.84, "highest_NQR_line_MHz": 0.553}, "Rh": {"Vzz_1e21_V_per_m2": -1.28, "asymmetry": 0.06}, "Ga": {"Vzz_1e21_V_per_m2": 2.96, "asymmetry": 0.0, "Vzz_axis": "along c", "isotope": "69Ga", "quadrupole_coupling_size_MHz": 12.2, "highest_NQR_line_MHz": 6.11}}}, "structure": {"cell": {"a": 4.272, "c": 3.042}, "sites": [["Mg", "1a", 0, 0, 0], ["Rh", "2e", 0, 0.5, 0.5], ["Ga", "1c", 0.5, 0.5, 0]], "relaxed_in": "r²SCAN", "starting_structure": "a calculated one from the Open Quantum Materials Database"}, "ground_state": {"method": "r²SCAN", "program": "dft", "energy_above_hull_meV_per_atom": 9, "magnetic_order": "none"}, "notes_on_the_results": {"notes": ["By Löwdin's projections, Ga's p orbital along the axis of Vzz holds 0.71 electrons, and the two across it 0.87 each on average. These counts move charge from anions to cations, so they compare only between sites with like neighbours, and to about 0.03 electron. In our tests an imbalance of under 0.2 electron followed the gradient poorly.", "At Mg and Rh, a coarser mesh of k-points may change the gradient by up to a quarter, or by 0.04 × 10²¹ V/m² where it is small.", "The remaining notes are on the crystal's structure and ground state.", "The crystal lies 9 meV per atom above another structure of this formula, one from the Materials Project in space group Fm-3m."]}, "run_times": {"this_property": ["r²SCAN single point with electric field gradients (4 atoms, 17,576 k-points): 9 s on 16 vCPUs (AMD EPYC).", "r²SCAN single point with electric field gradients (4 atoms, 7,056 k-points): 39 s on 4 vCPUs (Intel Xeon).", "r²SCAN single point (4 atoms, 3,630 k-points): 29 s on 4 vCPUs (Intel Xeon).", "Together these used 6.9 vCPU-minutes."]}}